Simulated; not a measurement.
{"formula": "LaFe6Al6", "space_group": "Immm", "property": "electric field gradients and quadrupole couplings", "method": {"name": "r²SCAN", "program": "dft", "known_error": "In our tests on 74 crystals, none a known magnet or with a U, 83 quadrupole couplings lay typically 10% from the measured ones, but small ones can be far off, and in four salts with nearly degenerate d orbitals Fe's Mössbauer splittings were mostly 1.6 to 3 times too large."}, "notes": ["The gradients are for atoms at rest. Vzz is the tensor's principal value of largest size. A coupling is the size of eQVzz/h, for the isotope's tabulated quadrupole moment Q (Stone, IAEA, INDC(NDS)-0833, 2021). A site's number counts its element's sites in the structure's order.", "The gradients are those of the magnetic state, whose order, uneven filling of the orbitals or slight distortion can give a site a gradient or an asymmetry that the structure's symmetry forbids. Where it makes a site's atoms differ, the largest is given. An NQR line leaves out the hyperfine field of that order, which would split it.", "The remaining notes are on the crystal's structure and ground state.", "r²SCAN puts the magnetic metals Cr, Fe and Co too low in energy beside many of their compounds, so one that has been made can seem unstable, most of all where that element is among its competing phases.", "r²SCAN can give a metal moments that are too large, or that the real one lacks, and can choose the wrong order."], "caution": "Some of these results are doubtful; see the notes after them.", "structure": {"cell": {"a": 4.988, "b": 8.778, "c": 8.775}, "sites": [["La", "2a", 0, 0, 0], ["Fe", "4h", 0, 0.2596, 0.5], ["Fe", "8k", 0.25, 0.25, 0.25], ["Al", "4g", 0, 0.3419, 0], ["Al", "4i", 0, 0, 0.3506], ["Al", "4j", 0.5, 0, 0.2075]], "relaxed_in": "r²SCAN", "starting_structure": "a calculated one from the Alexandria database"}, "values": {"sites": {"La": {"Vzz_1e21_V_per_m2": -10.8, "asymmetry": 0.79, "isotope": "139La", "quadrupole_coupling_size_MHz": 53.9, "highest_NQR_line_MHz": 10.8}, "Fe1": {"Vzz_1e21_V_per_m2": -6.8, "asymmetry": 0.7}, "Fe2": {"Vzz_1e21_V_per_m2": -5.76, "asymmetry": 0.73}, "Al1": {"Vzz_1e21_V_per_m2": 1.11, "asymmetry": 0.87, "Vzz_axis": "along b (towards a neighbouring Al)", "isotope": "27Al", "quadrupole_coupling_size_MHz": 3.94, "highest_NQR_line_MHz": 1.07}, "Al2": {"Vzz_1e21_V_per_m2": -2.81, "asymmetry": 0.93, "Vzz_axis": "along b", "isotope": "27Al", "quadrupole_coupling_size_MHz": 9.96, "highest_NQR_line_MHz": 2.67}, "Al3": {"Vzz_1e21_V_per_m2": -3.35, "asymmetry": 0.62, "Vzz_axis": "along b", "isotope": "27Al", "quadrupole_coupling_size_MHz": 11.9, "highest_NQR_line_MHz": 3.35}}}, "ground_state": {"method": "r²SCAN", "program": "dft", "energy_above_hull_meV_per_atom": 53, "magnetic_order": "ferromagnetic", "kind_of_order_is_decided_in_this_method": false}, "notes_on_the_results": {"notes": ["By Löwdin's projections, Al1's p orbital along the axis of Vzz holds 0.74 electrons, and the two across it 0.82 each on average; Al2's p orbital along the axis of Vzz holds 0.98 electrons, and the two across it 0.71 each on average; Al3's p orbital along the axis of Vzz holds 0.98 electrons, and the two across it 0.73 each on average. These counts move charge from anions to cations, so they compare only between sites with like neighbours, and to about 0.03 electron. In our tests such counts followed large changes of a gradient, but not always those of about 10%.", "At La, Fe1 and Fe2, a coarser mesh of k-points may change the gradient by up to a quarter, or by 0.04 × 10²¹ V/m² where it is small.", "Where the asymmetry is near 1, Vzz's sign and axis say little.", "The remaining notes are on the crystal's structure and ground state.", "The magnetic order is undecided, since the lowest states are too close to rank with confidence."]}, "run_times": {"this_property": ["r²SCAN single point with electric field gradients, 2 runs (13 atoms, spin-polarised): 31 s (500 k-points) and 68 s (1,215 k-points) on 16 vCPUs (AMD EPYC).", "r²SCAN single point (13 atoms, 576 k-points, spin-polarised): 42 s on 16 vCPUs (AMD EPYC).", "Together these used 38 vCPU-minutes."]}}